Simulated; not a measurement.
{"title": "NH₃(g) + CH₃* → NH₂* + CH₄(g), at a surface Ga atom on In₀.₂₅Ga₀.₇₅N(10-10)", "sort": "exchange with a surface group", "process": "epitaxy on In₀.₂₅Ga₀.₇₅N from the vapour, or its doping, pretreatment or contamination", "equation": "NH₃(g) + CH₃* → NH₂* + CH₄(g)", "surface": "In₀.₂₅Ga₀.₇₅N(10-10): the unreconstructed m-plane. It is clean but for the reacting site. The site is two bonded surface atoms (Ga and N), of which the first bears CH₃ and the second H. The step takes place at the first of those two atoms. In the equation, * marks a group on the surface.", "molecules": ["ammonia"], "series": [{"series": "exchange with a surface group, as the crystal changes (reaction: NH₃(g) + CH₃* → NH₂* + CH₄(g); face: (10-10); cover of the other sites: none; other atom's group: H)", "what_changes": "the crystal", "here": "In₀.₂₅Ga₀.₇₅N, at a surface Ga atom"}, {"series": "exchange with a surface group, as the reaction changes (crystal: In₀.₂₅Ga₀.₇₅N; face: (10-10); cover of the other sites: none; other atom's group: H; at a surface Ga atom)", "what_changes": "the reaction", "here": "NH₃(g) + CH₃* → NH₂* + CH₄(g)"}], "method": {"slab": "The slab has 6 atomic layers, and was built at the weighted mean of the r²SCAN+rVV10 lattice constants of GaN and InN. Its atoms are in one fixed random arrangement, apart from the site's, and other arrangements would give other values. Its lowest two layers are held, as is the underside's ending of H. The top's reconstruction and cover were chosen, and weren't tested against others. For this record DFT relaxed all but the 48 held atoms of the slab's 117 (Ga₃₇In₁₁CH₂₀N₄₈), in a periodic cell of 13.07 by 10.61 Å at 90° (1.39 nm²) that is 25 Å high.", "dft": "Plane-wave PAW DFT in our DFT code, with a cutoff of 510 eV (around which the plane waves fade out), a 2×2 mesh of k-points shifted from Γ by 0.5 and 0.5 of a step, Gaussian smearing of 0.02 eV and a dipole correction. Each gas is one molecule in a box, at the same cutoff. Structures were converged on r²SCAN+rVV10's own forces, to 0.03 eV/Å unless a doubt says otherwise, by our optimiser, in which a learned potential only chooses the next point. Each energy is then a single point with a search for lower electronic states, magnetic ones included. The values in HSE06-D3(BJ), rev-vdW-DF2, RPBE and ωB97M-V are such single points on r²SCAN+rVV10's structures, and not those methods' own minima or saddles. RPBE has no dispersion term, so can put a state that dispersion binds, as it does a large adsorbed molecule, far too high. The values on a finer k-mesh are single points on the same structures. VASP 6.6.1 repeated r²SCAN+rVV10's single points, with its own PAW datasets and a cutoff of 600 eV.", "search": "Paths were searched with the potential PET-MAD (PET-MAD-S 1.6, learned from r²SCAN without spin), with D3(BJ) added. From 1 choice of reacting atoms it relaxed 107 poses with the bonds half made, tried to climb from 13 of them to saddles, and drove the bonds from 10 other starts, and found 20 paths, repeats included. 3 of the lowest paths were then tried in DFT. The record gives one that runs downhill from the gas if there is one, and otherwise the lowest, preferring those without side reactions. Each saddle has a negative curvature in DFT, and was followed down on both sides. A lower path, or another reaction altogether, may exist. Any barrier between the gas and the path's start wasn't searched for in DFT.", "zero_point_terms": "They are harmonic, from the vibrations of 13 atoms at and around the reacting bonds, with all the others held. Each is for r²SCAN+rVV10's own states, and needn't suit a method whose value is between others.", "warnings": "The optimiser's points go through the program's interface for dynamics, which can warn of a trajectory's energy whenever the search jumps to an unrelated structure. A real change of electronic state at a given structure shows against its single point, and is then listed as a doubt."}, "known_errors": ["This sort of step hasn't been checked against measurements. Where 17 of our saddles' energies from the gas were set against experiments, mostly for small molecules on silicon and metals, r²SCAN+rVV10 was off by 0.38 eV on average (70% of their mean size), and too low in 16. On the same structures the error was 0.30 eV (55%) in rev-vdW-DF2, 0.28 eV (51%) in RPBE.", "In 94 random steps of this kind, a second search with two to four times the tries found a path more than 0.1 eV lower, or one with no barrier, in 6, where barriers averaged 1.0 eV. Six slower ones hadn't ended, and neither search can find a mechanism that wasn't among its routes.", "On our structures, mostly of non-metals, VASP's single points repeated 133 of r²SCAN+rVV10's barriers to 0.008 eV on average (1% of their mean size), and 159 reaction energies to 0.012 eV (1%). A finer k-mesh moved such values by under 0.01 eV on average (under 1%), and by 0.17 eV at most.", "Energies are electronic ones, extrapolated to no smearing, with no zero-point, thermal or entropy terms and no spin–orbit coupling. They hold for this slab and coverage, and the slab's size wasn't varied for this case."], "doubts": ["Some of these results are doubtful; see the notes after them."], "reacting_bonds": {"site_and_mechanism": "the molecule's H atom bonds to the surface group's C atom, and the rest of the molecule stays on the surface", "bonds_to_form": ["H119–C114"], "bonds_to_break": ["N118–H119", "Ga2–C114"], "pairs_that_the_search_drew_together": ["N118–Ga2"]}, "outcome": "One saddle was found on the path.", "values": [{"quantity": "barrier, for a later part of the step", "definition": "The energy of the saddle less that of the adsorbed complex. The path itself starts 0.41 eV above the latter, and no barrier between those two was calculated.", "eV": {"r²SCAN+rVV10": 1.53, "HSE06-D3(BJ)": 1.6, "rev-vdW-DF2": 1.49, "RPBE": 1.55, "ωB97M-V": 1.72, "r²SCAN+rVV10 on a finer k-mesh": 1.53, "r²SCAN+rVV10 in VASP": 1.54}, "agreement": "The slab's 4 methods with dispersion span 0.23 eV, or 15% of r²SCAN+rVV10's value.", "zero_point_term_to_add_eV": {"r²SCAN+rVV10": -0.16}}, {"quantity": "saddle's energy from the gas, for a later part of the step", "definition": "The energy of the saddle less that of the reactants apart. It's negative where the saddle lies below the gas's level.", "eV": {"r²SCAN+rVV10": -0.06, "HSE06-D3(BJ)": 0.03, "rev-vdW-DF2": 0.06, "RPBE": 0.61, "ωB97M-V": 0.15, "r²SCAN+rVV10 on a finer k-mesh": -0.06, "r²SCAN+rVV10 in VASP": -0.07}, "agreement": "The slab's 4 methods with dispersion disagree on the sign, and span 0.21 eV. RPBE, without dispersion, has the opposite sign to r²SCAN+rVV10.", "zero_point_term_to_add_eV": {"r²SCAN+rVV10": -0.03}}, {"quantity": "reverse barrier, for a part of the step", "definition": "The energy of the saddle less that of the path's end.", "eV": {"r²SCAN+rVV10": 0.6, "HSE06-D3(BJ)": 0.66, "rev-vdW-DF2": 0.61, "RPBE": 0.81, "ωB97M-V": 0.81, "r²SCAN+rVV10 on a finer k-mesh": 0.6, "r²SCAN+rVV10 in VASP": 0.6}, "agreement": "The slab's 4 methods with dispersion span 0.21 eV, or 35% of r²SCAN+rVV10's value.", "zero_point_term_to_add_eV": {"r²SCAN+rVV10": -0.06}}, {"quantity": "adsorption energy", "definition": "The energy of the adsorbed complex less that of the reactants apart. It's negative where the gas binds, before it reacts. Only places near the reacting sites were searched.", "eV": {"r²SCAN+rVV10": -1.59, "HSE06-D3(BJ)": -1.57, "rev-vdW-DF2": -1.43, "RPBE": -0.94, "ωB97M-V": -1.57, "r²SCAN+rVV10 on a finer k-mesh": -1.59, "r²SCAN+rVV10 in VASP": -1.6}, "agreement": "The slab's 4 methods with dispersion agree on the sign, and span 0.16 eV, or 10% of r²SCAN+rVV10's value. RPBE, without dispersion, has the same sign as r²SCAN+rVV10.", "zero_point_term_to_add_eV": {"r²SCAN+rVV10": 0.13}}, {"quantity": "reaction energy", "definition": "The energy of the products apart less that of the reactants apart. It's negative where the step releases energy. The surface after was relaxed from this path's end, and may not be in its lowest form.", "eV": {"r²SCAN+rVV10": -0.41, "HSE06-D3(BJ)": -0.34, "rev-vdW-DF2": -0.37, "RPBE": -0.36, "ωB97M-V": -0.37, "r²SCAN+rVV10 on a finer k-mesh": -0.41, "r²SCAN+rVV10 in VASP": -0.4}, "agreement": "The slab's 4 methods with dispersion agree on the sign, and span 0.07 eV, or 17% of r²SCAN+rVV10's value. RPBE, without dispersion, has the same sign as r²SCAN+rVV10.", "zero_point_term_to_add_eV": {"r²SCAN+rVV10": 0.0}}, {"quantity": "reaction energy before anything leaves", "definition": "The energy of the path's end less that of the reactants apart.", "eV": {"r²SCAN+rVV10": -0.67, "HSE06-D3(BJ)": -0.63, "rev-vdW-DF2": -0.55, "RPBE": -0.2, "ωB97M-V": -0.66, "r²SCAN+rVV10 on a finer k-mesh": -0.67, "r²SCAN+rVV10 in VASP": -0.66}, "agreement": "The slab's 4 methods with dispersion agree on the sign, and span 0.12 eV, or 18% of r²SCAN+rVV10's value. RPBE, without dispersion, has the same sign as r²SCAN+rVV10.", "zero_point_term_to_add_eV": {"r²SCAN+rVV10": 0.04}}, {"quantity": "desorption energy of what leaves", "definition": "The energy of the products apart less that of the path's end. It includes the surface's relaxation afterwards, and no barrier to it was searched for.", "eV": {"r²SCAN+rVV10": 0.26, "HSE06-D3(BJ)": 0.29, "rev-vdW-DF2": 0.18, "RPBE": -0.16, "ωB97M-V": 0.29, "r²SCAN+rVV10 on a finer k-mesh": 0.26, "r²SCAN+rVV10 in VASP": 0.26}, "agreement": "The slab's 4 methods with dispersion agree on the sign, and span 0.11 eV, or 42% of r²SCAN+rVV10's value. RPBE, without dispersion, has the opposite sign to r²SCAN+rVV10.", "zero_point_term_to_add_eV": {"r²SCAN+rVV10": -0.04}}], "notes": ["No rate is given, since the barrier or the vibrations that were calculated don't support one."], "states": {"about": "All of these are r²SCAN+rVV10's, unless a key names another method. An atom's number is its place in the cell, and a bonded neighbour is any atom within about 1.3 times the sum of the covalent radii, which at a saddle can be a mere contact. Energies count from the surface before the step, with any arriving gas far away. An imaginary wavenumber is from DFT's curvature along a direction that the optimiser's model gave, so its size is a lower limit. Stiff vibrations are the harmonic ones above 1300 cm⁻¹, of the atoms around the reacting bonds alone. A slab's gap and edges are those of the whole thin slab at its k-points, surface states and underside included, so they aren't the material's own. Those points omit Γ, so they can overstate even the slab's gap, and serve only to compare states. Where a molecule has no bound empty level, its LUMO is a state of its box. The dipole is the whole cell's, and is positive where its positive end is on top.", "in_order": [{"state": "the surface before the step", "is": "a minimum", "lengths_Å": {"Ga2–C114": 1.96}, "stiff_vibrations_per_cm": [1448, 1460, 3013, 3092, 3116, 3448], "bonded_neighbours_Å": {"Ga2": "C114 1.96, N22 1.98, N6 1.99, N23 2.03", "C114": "H115 1.09, H117 1.09, H116 1.09, Ga2 1.96"}, "bader_charges_e": {"Ga2": 1.56, "C114": -0.42}, "gap_eV": {"r²SCAN+rVV10": 1.99, "HSE06-D3(BJ)": 2.73}, "band_edges_from_the_vacuum_eV": {"r²SCAN+rVV10": {"highest_filled": -5.63, "lowest_empty": -3.64}, "HSE06-D3(BJ)": {"highest_filled": -6.03, "lowest_empty": -3.29}}, "dipole_e_Å": 0.37}, {"state": "the arriving gas", "is": "a molecule of NH₃", "lengths_Å": {"N118–H119": 1.01}, "stiff_vibrations_per_cm": [1670, 1671, 3473, 3592, 3595], "bonded_neighbours_Å": {"N118": "H119 1.01, H120 1.01, H121 1.01", "H119": "N118 1.01"}, "bader_charges_e": {"N118": -1.05, "H119": 0.35}, "homo_lumo_gap_eV": {"r²SCAN+rVV10": 6.23, "HSE06-D3(BJ)": 6.76}}, {"state": "the adsorbed complex", "is": "a minimum off the path, the lowest that was found with the gas whole, which may lie at another site", "energy_eV": -1.59, "lengths_Å": {"N118–H119": 1.01, "N118–Ga1": 2.06, "H121–Ga1": 2.49}, "bonded_neighbours_Å": {"Ga1": "N5 1.87, N22 1.95, N21 1.98, N118 2.06", "N118": "H119 1.01, H120 1.02, H121 1.04, Ga1 2.06", "H119": "N118 1.01", "H121": "N118 1.04"}, "bader_charges_e": {"Ga1": 1.66, "N118": -1.18, "H119": 0.4, "H121": 0.47, "sum over the atoms from the gas": 0.11}, "gap_eV": {"r²SCAN+rVV10": 1.87, "HSE06-D3(BJ)": 2.65}, "dipole_e_Å": 0.81, "other_bonds_since_the_reactants": "Ga1–N118 formed"}, {"state": "the path's start", "is": "a minimum", "energy_eV": -1.18, "lengths_Å": {"H119–C114": 2.42, "N118–H119": 1.02, "Ga2–C114": 3.99, "N118–Ga2": 2.03}, "other_bonds_since_the_reactants": "Ga3–C114 formed"}, {"state": "the saddle", "is": "a saddle", "energy_eV": -0.06, "lengths_Å": {"H119–C114": 1.34, "N118–H119": 1.44, "Ga2–C114": 3.93, "N118–Ga2": 1.93}, "angles_deg": {"N118–H119–C114": 161, "Ga2–C114–H119": 17}, "imaginary_wavenumber_per_cm": 1160, "bonded_neighbours_Å": {"Ga2": "N118 1.93, N22 1.95, N6 1.96, N23 1.96", "C114": "H117 1.09, H115 1.09, H116 1.10, H119 1.34, Ga3 2.21", "N118": "H121 1.01, H120 1.02, Ga2 1.93", "H119": "C114 1.34"}, "bader_charges_e": {"Ga2": 1.69, "C114": -0.44, "N118": -1.25, "H119": 0.38}, "gap_eV": {"r²SCAN+rVV10": 1.87, "HSE06-D3(BJ)": 2.63}, "dipole_e_Å": 0.74, "other_bonds_since_the_reactants": "Ga3–C114 formed"}, {"state": "the path's end", "is": "a minimum", "energy_eV": -0.67, "lengths_Å": {"H119–C114": 1.1, "N118–H119": 2.61, "Ga2–C114": 4.66, "N118–Ga2": 1.86}, "bonded_neighbours_Å": {"Ga2": "N118 1.86, N6 1.97, N22 1.98, N23 2.01", "C114": "H117 1.09, H115 1.09, H116 1.09, H119 1.10", "N118": "H121 1.01, H120 1.02, Ga2 1.86", "H119": "C114 1.10"}, "bader_charges_e": {"Ga2": 1.69, "C114": -0.07, "N118": -1.29, "H119": 0.03}, "gap_eV": {"r²SCAN+rVV10": 1.99, "HSE06-D3(BJ)": 2.74}, "dipole_e_Å": 0.46}, {"state": "the surface after the step", "is": "a minimum", "lengths_Å": {"N118–Ga2": 1.86}, "stiff_vibrations_per_cm": [1567, 3445, 3479, 3569], "bonded_neighbours_Å": {"Ga2": "N118 1.86, N6 1.97, N22 1.98, N23 2.01", "N118": "H121 1.01, H120 1.02, Ga2 1.86"}, "bader_charges_e": {"Ga2": 1.69, "N118": -1.29}, "gap_eV": {"r²SCAN+rVV10": 1.99, "HSE06-D3(BJ)": 2.74}, "band_edges_from_the_vacuum_eV": {"r²SCAN+rVV10": {"highest_filled": -5.65, "lowest_empty": -3.66}, "HSE06-D3(BJ)": {"highest_filled": -6.05, "lowest_empty": -3.31}}, "dipole_e_Å": 0.36}, {"state": "the leaving gas", "is": "a molecule of CH₄", "lengths_Å": {"H119–C114": 1.09}, "bonded_neighbours_Å": {"C114": "H117 1.09, H116 1.09, H119 1.09, H115 1.09", "H119": "C114 1.09"}, "bader_charges_e": {"C114": 0.02, "H119": -0.01}, "homo_lumo_gap_eV": {"r²SCAN+rVV10": 9.74, "HSE06-D3(BJ)": 10.18}}]}, "structures": {"about": "Positions in Å of the reacting groups and the atoms that hold them, with the vacuum along +z. The slab is periodic in its plane, so two bonded atoms may be printed a cell apart. The minima and saddles are r²SCAN+rVV10's.", "the path's start": "Ga2 4.86 2.60 14.20; Ga3 8.27 2.72 14.43; N6 4.68 4.53 14.34; N22 3.21 1.89 13.50; N23 6.55 2.16 13.40; C114 8.21 2.04 16.29; H115 7.86 1.01 16.36; H116 9.23 2.06 16.69; H117 7.62 2.71 16.93; N118 4.93 1.62 15.97; H119 5.83 1.69 16.45; H120 4.81 0.63 15.65; H121 4.19 1.83 16.63", "the saddle": "Ga2 4.89 2.61 14.29; Ga3 8.21 2.72 14.26; N6 4.68 4.56 14.32; N22 3.24 1.89 13.54; N23 6.55 2.15 13.35; C114 8.19 2.03 16.35; H115 8.07 1.03 16.78; H116 9.23 2.00 16.01; H117 8.16 2.81 17.12; N118 5.47 1.97 16.01; H119 6.91 2.05 15.97; H120 5.22 0.99 16.10; H121 5.11 2.44 16.84", "the path's end": "Ga2 4.86 2.60 14.39; Ga3 8.23 2.77 14.04; N6 4.66 4.56 14.32; N22 3.24 1.89 13.52; N23 6.54 2.15 13.39; C114 8.82 2.05 16.78; H115 8.84 1.70 17.81; H116 9.31 1.30 16.16; H117 9.33 3.01 16.72; N118 5.19 2.04 16.14; H119 7.77 2.16 16.50; H120 4.99 1.05 16.25; H121 4.66 2.52 16.85"}, "notes_on_the_results": {"doubts": ["The path's start lies 0.41 eV above the adsorbed complex. No path up to it was converged, so a higher saddle may lie there. Or a much easier way may start from that complex.", "At the path's start Ga2–C114 parted already. No saddle was located for that, and one may lie higher.", "In the adsorbed complex, from which the barrier counts, the gas is bonded to Ga1 and not to the reacting site. It binds there by 1.59 eV in r²SCAN+rVV10, so much of that value may be its release, and not the reaction's own barrier."]}, "run_times": ["relaxations with the learned potential PET-MAD and D3(BJ) (117 atoms): 33 s on 8 vCPUs (AMD EPYC).", "search for the step's paths with the learned potential PET-MAD and D3(BJ) (121 atoms): 3,071 s on 16 vCPUs (AMD EPYC).", "r²SCAN+rVV10 relaxation in our DFT code, with the learned potential PET-MAD choosing the steps, 5 runs (116 to 121 atoms): 72 to 170 s each on 16 vCPUs (AMD EPYC, Intel Xeon).", "r²SCAN+rVV10 single point in our DFT code, with a search for lower electronic states, 8 runs (116 to 121 atoms): 117 to 541 s each on 16 vCPUs (AMD EPYC, Intel Xeon, Intel Xeon 6975P-C).", "r²SCAN+rVV10 relaxation of a molecule in our DFT code, with the learned potential PET-MAD choosing the steps, 2 runs (4 to 5 atoms): 12 to 25 s each on 8 vCPUs (AMD EPYC, Intel Xeon).", "r²SCAN+rVV10 single point of a molecule in our DFT code, with a search for lower electronic states, 4 runs (4 to 5 atoms): 13 to 28 s each on 8 vCPUs (AMD EPYC, AMD EPYC 9755, Intel Xeon).", "r²SCAN+rVV10 search for saddles and their ends in our DFT code, with the learned potential PET-MAD choosing the steps (121 atoms): 1,808 s on 16 vCPUs (Intel Xeon).", "rev-vdW-DF2 single point of a molecule in our DFT code, with a search for lower electronic states, 2 runs (4 to 5 atoms): 10 to 18 s each on 8 vCPUs (AMD EPYC, Intel Xeon).", "RPBE single point of a molecule in our DFT code, with a search for lower electronic states, 2 runs (4 to 5 atoms): 6 to 10 s each on 8 vCPUs (AMD EPYC, Intel Xeon).", "HSE06-D3(BJ) single point of a molecule in our DFT code, with a search for lower electronic states, 2 runs (4 to 5 atoms): 11 to 19 s each on 8 vCPUs (AMD EPYC, Intel Xeon).", "ωB97M-V single point of a molecule in our DFT code, with a search for lower electronic states, 2 runs (4 to 5 atoms): 32 to 42 s each on 8 vCPUs (AMD EPYC, AMD EPYC 9755).", "rev-vdW-DF2 single point in our DFT code, with a search for lower electronic states (117 atoms): 619 s on 16 vCPUs (Intel Xeon).", "RPBE single point in our DFT code, with a search for lower electronic states (117 atoms): 448 s on 16 vCPUs (Intel Xeon).", "HSE06-D3(BJ) single point in our DFT code, with a search for lower electronic states (117 atoms): 31 s on one H100.", "ωB97M-V single point in our DFT code, with a search for lower electronic states (117 atoms): 72 s on one H100.", "r²SCAN+rVV10 single point in our DFT code, with a search for lower electronic states (117 atoms): 278 s on 32 vCPUs (AMD EPYC).", "rev-vdW-DF2 single points on 4 structures in our DFT code, with a search for lower electronic states (121 atoms): 829 s on 16 vCPUs (AMD EPYC).", "RPBE single points on 4 structures in our DFT code, with a search for lower electronic states (121 atoms): 328 s on 16 vCPUs (AMD EPYC).", "HSE06-D3(BJ) single points on 4 structures in our DFT code, with a search for lower electronic states (121 atoms): 100 s on one H100.", "ωB97M-V single points on 4 structures in our DFT code, with a search for lower electronic states (121 atoms): 292 s on one H100.", "r²SCAN+rVV10 single points on 4 structures in our DFT code, with a search for lower electronic states (121 atoms): 1,250 s on 32 vCPUs (AMD EPYC 9755).", "r²SCAN+rVV10 force constants by finite differences in our DFT code, 5 runs (116 to 121 atoms): 1,197 to 3,008 s each on 16 vCPUs (AMD EPYC, Intel Xeon, Intel Xeon Platinum 8488C).", "r²SCAN+rVV10 force constants by finite differences in our DFT code, 2 runs (4 to 5 atoms): 40 to 102 s each on 8 vCPUs (AMD EPYC, Intel Xeon)."]}